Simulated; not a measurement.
{"formula": "CaY2Ag3", "space_group": "P-3m1", "property": "orbital make-up of the electronic states", "method": {"name": "r²SCAN, with Löwdin's projections of the states", "program": "our DFT code", "known_error": "In our tests on 61 crystals, our DFT code and VASP agreed within 0.05 eV on a centre and 1 point on a share nine times in ten, but another choice of orbitals often changes a share by 10 to 60% of itself, and typically moves a centre by 0.1 eV, or by 0.3 for an early metal's d and 0.7 for a metal's p."}, "notes": ["Our DFT code projects the states on free atoms' orbitals, made orthogonal by Löwdin's method, and our own script averages over energy, so counts and shares are approximate.", "A shell's centre is the mean energy of the middle 80% of its filled states, over all its element's atoms, and its marks are the means around their 10% and 90% points. Its count includes its share of the bonds, so a formally empty shell has one too.", "Energies are from the Fermi level, and states are counted down to −12 eV, or −17 for Y 4d. A shell may have gaps between its marks, so its centre is a mean and needn't be a level. Weight in a distant band can pull a mark far out, and the centre too.", "Densities of states are of both spins, and are converged to about 5%, except beside narrow peaks and in dips. Those at the Fermi level are averaged over about 0.1 eV, so beside a steep edge they take in its tail.", "The rest of the states lies in shells that aren't named, such as most elements' outer s, or in no orbital, as between the atoms. Most metals' empty p shells aren't projected on, so their neighbours' counts and shares take in part of that weight.", "The empty d shell of Ca is projected on for the shares, and not for the counts.", "The d shells of Ca and Y are wide enough to take in part of the neighbours' states, so their weight in the filled states and at the Fermi level can be too high."], "caution": "The crystal's structure or ground state is in some doubt; see the notes after the results.", "structure": {"cell": {"a": 5.14, "c": 12.623}, "sites": [["Ca", "2d", "1/3", "2/3", 0.1675], ["Y", "1a", 0, 0, 0], ["Y", "1b", 0, 0, 0.5], ["Y", "2d", "1/3", "2/3", 0.668], ["Ag", "2c", 0, 0, 0.2536], ["Ag", "2d", "1/3", "2/3", 0.4237], ["Ag", "2d", "1/3", "2/3", 0.9191]], "relaxed_in": "r²SCAN", "starting_structure": "a calculated one from the Alexandria database"}, "values": {"filled_shells": {"Y 4d": {"electrons_per_atom": 2.2, "centre_eV": -1.75, "lower_mark_eV": -5.2, "upper_mark_eV": -0.2}, "Ag 4d": {"electrons_per_atom": 9.8, "centre_eV": -5.13, "lower_mark_eV": -5.5, "upper_mark_eV": -4.7}}, "states_at_the_fermi_level_per_eV_per_atom": 0.6, "mean_states_per_eV_per_atom_in_ranges_from_the_fermi_level": {"−1.5 to 0 eV": 0.5, "−0.3 to 0 eV": 0.7, "0 to 0.3 eV": 0.63, "0 to 1.5 eV": 0.78}, "shares_at_the_fermi_level_percent": {"Y 4d": 52, "Ca 3d": 12, "Ag 4d": 4, "the rest": 32}, "states_at_the_fermi_level_per_eV_per_atom_of_its_element": {"Ca 3d": 0.43, "Y 4d": 0.94, "Ag 4d": 0.051}}, "ground_state": {"method": "r²SCAN", "program": "our DFT code", "energy_above_hull_meV_per_atom": 17, "magnetic_order": "none"}, "notes_on_the_results": {"notes": ["Within 1.5 eV of the Fermi level the density of states, per eV and atom and averaged over about 0.1 eV, is highest (1.09) at +1.30 eV. It stays above half of that from −0.83 to +1.48 eV. Within 1.5 eV of the Fermi level it is lowest (0.18) at −1.40 eV.", "The remaining notes are on the crystal's structure and ground state.", "Another structure of this formula, one from Alexandria in space group P4/mmm, lies 6 meV per atom below the crystal."]}, "run_times": {"this_property": ["Our DFT code, r²SCAN single point with density of states, 2 runs (12 atoms, 192 k-points, 1,350-point k-mesh for the density of states): 40 to 66 s each on 16 vCPUs (Intel Xeon).", "Of these, the runs added for the analysis of the shells (methods run: r²SCAN) used 11 vCPU-minutes.", "Of these, the runs added for the analysis of the Fermi level (methods run: r²SCAN) used 18 vCPU-minutes.", "A calculation may also rest on runs that weren't added for it."]}}